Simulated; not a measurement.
{"formula": "Ni12Al3Sb", "space_group": "P4/mmm", "property": "magnetic ground state among collinear orders", "method": {"name": "r²SCAN", "program": "dft", "known_error": "On metals of V to Ni other than oxides and halides in our tests, it told rightly whether a magnet has a net moment or is an antiferromagnet in 82 of 96, made strong magnets' net moments 14% too large on average, and gave moments to 13 of 22 that have no magnetic order. Its competing phases and elements may have used any of our builds. Put on one zero, their energies agreed within 0.13 meV per atom in nine of ten, but about one magnetic run in fifty ended in another state."}, "notes": ["The moments are spins alone, and a site's is that within a sphere whose radius is about 0.4 of its atom's shortest bond.", "A label such as Ni1 counts that element's sites, in the structure's order.", "The values with spin–orbit coupling rest on a further run, with no atom moved and the spins started along c. All the others leave it out.", "Plain r²SCAN's moments in the antiferromagnetic metals that we tested were about right where the measured ones are large, but 1 to 2 μB too high where those are about 2 μB or less. Plain r²SCAN also gives moments, small or large, to many metals that have no magnetic order."], "caution": "Some of these results are doubtful; see the notes after them.", "structure": {"cell": {"a": 3.577, "c": 14.207}, "sites": [["Ni", "1a", 0, 0, 0], ["Ni", "1b", 0, 0, 0.5], ["Ni", "2g", 0, 0, 0.2449], ["Ni", "4i", 0, 0.5, 0.1218], ["Ni", "4i", 0, 0.5, 0.3661], ["Al", "1c", 0.5, 0.5, 0], ["Al", "2h", 0.5, 0.5, 0.2426], ["Sb", "1d", 0.5, 0.5, 0.5]], "relaxed_in": "r²SCAN", "starting_structure": "a calculated one from the Alexandria database"}, "values": {"magnetic_order": "antiferromagnetic", "kind_of_order_is_decided_in_this_method": false, "net_moment_μB_per_formula_unit": 0.0, "site_moments_μB": {"Ni1": [0.39, -0.39], "Ni3": [0.36, -0.36], "Ni4": [0.36, -0.36], "Ni5": [0.24, -0.24], "Al1": [0.03, -0.03]}, "with_spin_orbit": {"sizes_of_spin_moments_μB": {"Ni": {"from": 0.0, "to": 0.38}}}, "without_it_on_the_same_k_points": {"sizes_of_spin_moments_μB": {"Ni": {"from": 0.0, "to": 0.39}}}, "list_of_orders": [{"order": "the ground state's order (spins opposed in all of the Ni5–Ni5 pairs at 3.80 Å)", "energy_meV_per_magnetic_atom": -1.5}, {"order": "parallel spins", "energy_meV_per_magnetic_atom": 0}, {"order": "no moments", "energy_meV_per_magnetic_atom": 16.8}]}, "ground_state": {"method": "r²SCAN", "program": "dft", "energy_above_hull_meV_per_atom": 7}, "notes_on_the_results": {"notes": ["By their coarse meshes of k-points, the list's energies can be several meV off.", "The magnetic order is undecided, since the lowest states are too close to rank with confidence. One of them has a net moment of 2.5 μB per formula unit, and the values are for another. Spins are parallel out to 3.58 Å, and opposed in all of the Ni5–Ni5 pairs at 3.80 Å and in none of the Ni4–Ni4 pairs at 4.29 Å. DFT often gives a metal weak moments that the real one lacks, so this one's may not be real.", "This is the lowest state found from 11 collinear starts. The list's distances and energies, per magnetic atom, are from rougher runs with fewer k-points, on the structure relaxed from parallel spins. With the full k-points, and relaxed only where that promised a gain, this state lies 1.5 meV per magnetic atom below parallel spins. Relaxing this order promised next to no gain, so its structure is the one to which the parallel start relaxed. The atoms that count as magnetic here are 11/12 of the Ni."]}}